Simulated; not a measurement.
{"formula": "Cu3Au4Ga2", "space_group": "C2/m", "property": "Mössbauer parameters", "of": {"nucleus": "197Au"}, "method": {"name": "r²SCAN", "program": "dft", "known_error": "Those of linear gold(I) were 11 to 38% too small, and those of square-planar gold(III) up to 1.9 mm/s off, most of all where the measured one is near zero."}, "notes": ["Spin–orbit coupling is left out, which can move the gradients at and beside Au. In our tests it moved some heavy elements' by next to nothing, and Bi's in Bi₂Se₃ by over half."], "values": {"sites": {"Au1": {"isomer_shift_mm_per_s": null, "quadrupole_splitting_mm_per_s": -0.66, "Vzz_1e21_V_per_m2": -6.0, "asymmetry": 0.47, "Vzz_axis": "at 55° to its shortest bond (to Cu)"}, "Au2": {"isomer_shift_mm_per_s": null, "quadrupole_splitting_mm_per_s": 0.94, "Vzz_1e21_V_per_m2": 8.79, "asymmetry": 0.13, "Vzz_axis": "at 47° to its shortest bond (to Cu)"}}}, "structure": {"cell": {"a": 8.499, "b": 3.986, "c": 8.213, "beta": 103.87}, "sites": [["Cu", "2a", 0, 0, 0], ["Cu", "4i", 0.3378, 0, 0.4509], ["Au", "4i", 0.0168, 0, 0.3345], ["Au", "4i", 0.3385, 0, 0.1086], ["Ga", "4i", 0.3177, 0, 0.7627]], "relaxed_in": "r²SCAN", "starting_structure": "a calculated one from the Alexandria database"}, "ground_state": {"method": "r²SCAN", "program": "dft", "energy_above_hull_meV_per_atom": 45, "magnetic_order": "none"}, "notes_on_the_results": {"notes": ["The parameters are for atoms at rest. Velocities are for the γ ray of 77.3 keV. The splitting has the sign of eQVzz, for the ground level's tabulated quadrupole moment Q of +547 mb (Stone, IAEA, INDC(NDS)-0833, 2021). A site's number counts its element's sites in the structure's order.", "At Au1 the isomer shift comes out as +1.65 mm/s.", "At Au2 the isomer shift comes out as +1.39 mm/s.", "By Löwdin's projections in the DFT code, Au1's d orbitals hold 9.68 electrons, and dxy + dx²−y² − (dxz + dyz)/2 − dz² is −0.03, with z along the axis of Vzz; Au2's d orbitals hold 9.68 electrons, and dxy + dx²−y² − (dxz + dyz)/2 − dz² is 0.00, with z along the axis of Vzz. These counts move charge from anions to cations, so they compare only between sites with like neighbours, and to about 0.03 electron. A positive imbalance makes Vzz more positive, but uneven p orbitals, which aren't counted, often outweigh it.", "The isomer shift is against a source in Pt, from the density at the nucleus by a straight line that is fitted to the measured shifts of 12 sites. It misses those by nearly a fifth of their range, so the shift isn't given as a value.", "The remaining notes are on the crystal's structure and ground state.", "The crystal's relaxation began in space group P-1 with 9 atoms in the primitive cell, and ended within 0.03 Å of the higher symmetry of space group C2/m."]}, "run_times": {"this_property": ["r²SCAN single point with electric field gradients (9 atoms, 3,402 k-points): 77 s on 16 vCPUs (Intel Xeon).", "r²SCAN single point with electric field gradients on a coarser k-mesh as a check (9 atoms, 1,568 k-points): 70 s on 16 vCPUs (Intel Xeon).", "r²SCAN single point (9 atoms, 756 k-points): 28 s on 16 vCPUs (AMD EPYC).", "Together these used 47 vCPU-minutes."]}}